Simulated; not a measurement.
{"formula": "Sc4PdIn3", "space_group": "P4/mmm", "property": "electric field gradients and quadrupole couplings", "method": {"name": "r²SCAN", "program": "our DFT code", "known_error": "In our tests on 74 crystals, none a known magnet or with a U, 83 quadrupole couplings lay typically 10% from the measured ones, but small ones can be far off, and in four salts with nearly degenerate d orbitals Fe's Mössbauer splittings were mostly 1.6 to 3 times too large."}, "notes": ["The gradients are for atoms at rest. Vzz is the tensor's principal value of largest size. A coupling is the size of eQVzz/h, for the isotope's tabulated quadrupole moment Q (Stone, IAEA, INDC(NDS)-0833, 2021). A site's number counts its element's sites in the structure's order.", "Spin–orbit coupling is left out, which can move the gradients at and beside In. In our tests it moved some heavy elements' by next to nothing, and Bi's in Bi₂Se₃ by over half.", "The gradient at Pd is what is left of large parts that cancel. In our repeats of gradients over 0.3 × 10²¹ V/m² that passed our other checks, our DFT code's and VASP's sizes differed by over a quarter at 3 of 36 sites of Pd and 12 of 55 of Pt.", "The gradients are those of the magnetic state, whose order, uneven filling of the orbitals or slight distortion can give a site a gradient or an asymmetry that the structure's symmetry forbids. Where it makes a site's atoms differ, the largest is given. An NQR line leaves out the hyperfine field of that order, which would split it.", "The remaining notes are on the crystal's structure and ground state.", "r²SCAN can give a metal moments that are too large, or that the real one lacks, and can choose the wrong order."], "caution": "Some of these results are doubtful; see the notes after them.", "structure": {"cell": {"a": 3.266, "c": 15.975}, "sites": [["Sc", "2g", 0, 0, 0.1026], ["Sc", "2g", 0, 0, 0.3672], ["Pd", "1c", 0.5, 0.5, 0], ["In", "1d", 0.5, 0.5, 0.5], ["In", "2h", 0.5, 0.5, 0.2354]], "relaxed_in": "r²SCAN", "starting_structure": "a calculated one from the Alexandria database"}, "values": {"sites": {"Sc1": {"Vzz_1e21_V_per_m2": 0.36, "asymmetry": 0.0, "isotope": "45Sc", "quadrupole_coupling_size_MHz": 1.91, "highest_NQR_line_MHz": 0.41}, "Sc2": {"Vzz_1e21_V_per_m2": 1.22, "asymmetry": 0.0, "isotope": "45Sc", "quadrupole_coupling_size_MHz": 6.48, "highest_NQR_line_MHz": 1.39}, "Pd": {"Vzz_1e21_V_per_m2": 3.69, "asymmetry": 0.0, "isotope": "105Pd", "quadrupole_coupling_size_MHz": 58.9, "highest_NQR_line_MHz": 17.7}, "In1": {"Vzz_1e21_V_per_m2": -11.7, "asymmetry": 0.0, "Vzz_axis": "along c", "isotope": "115In", "quadrupole_coupling_size_MHz": 219, "highest_NQR_line_MHz": 36.5}, "In2": {"Vzz_1e21_V_per_m2": -10.5, "asymmetry": 0.0, "Vzz_axis": "along c", "isotope": "115In", "quadrupole_coupling_size_MHz": 197, "highest_NQR_line_MHz": 32.8}}}, "ground_state": {"method": "r²SCAN", "program": "our DFT code", "energy_above_hull_meV_per_atom": 38, "magnetic_order": "antiferromagnetic", "kind_of_order_is_decided_in_this_method": false}, "notes_on_the_results": {"notes": ["By Löwdin's projections, In1's p orbital along the axis of Vzz holds 1.01 electrons, and the two across it 0.77 each on average; In2's p orbital along the axis of Vzz holds 1.03 electrons, and the two across it 0.79 each on average. These counts move charge from anions to cations, so they compare only between sites with like neighbours, and to about 0.03 electron. In our tests such counts followed large changes of a gradient, but not always those of about 10%.", "At Sc1, Sc2 and Pd, a coarser mesh of k-points may change the gradient by up to a quarter, or by 0.04 × 10²¹ V/m² where it is small.", "The remaining notes are on the crystal's structure and ground state.", "The magnetic order is undecided, since the lowest states are too close to rank with confidence."]}, "run_times": {"this_property": ["Our DFT code, r²SCAN single point with electric field gradients, 2 runs (16 atoms, spin-polarised): 42 s (242 k-points) and 44 s (578 k-points) on 16 vCPUs (Intel Xeon).", "Our DFT code, r²SCAN single point (16 atoms, 242 k-points, spin-polarised): 35 s on 16 vCPUs (Intel Xeon).", "Together these used 32 vCPU-minutes."]}}